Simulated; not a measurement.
{"formula": "La3MgAlSe7", "space_group": "P6_3", "property": "relaxed structure and formation energy", "method": {"name": "r²SCAN+rVV10", "program": "dft"}, "notes": ["A learned potential took the relaxation's first steps, and DFT finished it. No distortion of lower symmetry was looked for, except any that an order of spins or orbitals brings, so the crystal may be unstable against one.", "The hull is built from a list of measured and predicted phases of these elements, in the same method. Most of those were relaxed by a learned potential and then loosely by DFT, which in a few left the potential's cell as it was.", "A label such as Se1 counts that element's sites, in the structure's order.", "Our list of phases has no other structure of this formula, so none was compared.", "The gap in r²SCAN+rVV10 is typically 20 to 30% too narrow, by our tests."], "values": {"formation_energy_eV_per_atom": -1.961, "energy_above_hull_meV_per_atom": 0, "cohesive_energy_eV_per_atom": 5.06, "band_gap_eV": 2.4, "gap_is_direct": false, "least_direct_gap_eV": 2.64, "density_g_per_cm3": 5.47, "volume_Å3_per_atom": 25.81, "magnetic_order": "none", "dimensions_of_bonding": 3, "is_polar": true, "nearest_neighbours_Å": {"Al–Se": 2.35, "Mg–Se": 2.71, "La–Se": 2.99}, "neighbours": {"La": "8 Se (7 at 2.99 to 3.21 and 1 at 3.74 Å) and 1 Mg at 3.71 Å [1 more Se at 4.32 Å]", "Mg": "6 Se (3 at 2.71 and 3 at 2.76 Å) [MgSe₆ octahedron]", "Al": "4 Se (1 at 2.35 and 3 at 2.39 Å) [AlSe₄ tetrahedron, angles 106 to 113°]", "Se1": "1 Al at 2.35 Å and 3 La at 3.03 Å", "Se2": "1 Al at 2.39 Å and 3 La (1 at 2.99, 1 at 3.09 and 1 at 3.21 Å)", "Se3": "2 Mg at 2.71 and 2.76 Å (72° apart) and 4 La (3 at 3.04 to 3.14 and 1 at 3.74 Å)"}, "shortest_distances_of_other_pairs_Å": {"Mg–Mg": 3.2, "La–Al": 3.79}, "lowest_mixture_of_other_formulas": [{"formula": "La9Al5Se21", "space_group": "R3", "share_of_atoms": 0.583, "formation_energy_eV_per_atom": -1.901, "structure_is_from": "the Materials Project"}, {"formula": "La2Se3", "space_group": "Pnma", "share_of_atoms": 0.25, "formation_energy_eV_per_atom": -2.356, "structure_is_by_analogy": true}, {"formula": "MgSe", "space_group": "Fm-3m", "share_of_atoms": 0.167, "formation_energy_eV_per_atom": -1.473, "structure_is_from": "the Materials Project"}], "energy_above_that_mixture_meV_per_atom": -18}, "structure": {"cell": {"a": 10.569, "c": 6.402}, "sites": [["La", "6c", 0.1482, 0.3764, 0], ["Mg", "2a", 0, 0, 0.2935], ["Al", "2b", "1/3", "2/3", 0.4159], ["Se", "2b", "1/3", "2/3", 0.7833], ["Se", "6c", 0.0945, 0.5738, 0.2728], ["Se", "6c", 0.0965, 0.2405, 0.5509]], "relaxed_in": "r²SCAN+rVV10", "before_relaxation": {"source": "a guess, made by putting other elements into another crystal's structure, and relaxing or resizing it with learned potentials", "space_group": "P6_3", "cell": {"a": 10.608, "c": 6.461}, "sites": [["La", "6c", 0.1533, 0.3765, 0], ["Mg", "2a", 0, 0, 0.2944], ["Al", "2b", "1/3", "2/3", 0.4168], ["Se", "2b", "1/3", "2/3", 0.7819], ["Se", "6c", 0.0945, 0.5698, 0.2725], ["Se", "6c", 0.0999, 0.24, 0.5545]]}}, "notes_on_the_results": {"notes": ["Through its 8 Se, La shares faces with 2 La and 2 Mg, edges with 4 La and 1 Al, and corners with 6 La, 2 Mg and 2 Al. Through its 6 Se, Mg shares faces with 6 La and 2 Mg, and corners with 6 La. Through its 4 Se, Al shares edges with 3 La, and corners with 6 La.", "The formation energy is relative to double hcp La, hcp Mg, fcc Al and trigonal Se.", "The relaxed crystal is itself among the listed phases, one built by analogy with a form of La₃MgAlS₇.", "No moments survive from a start with parallel spins.", "The band gap is indirect, from Γ to K. The least direct gap lies at a point near k = (0.25, 0.25, 0). Here k is in the reciprocal axes of the conventional cell."], "on_the_method": {"known_error": "On compounds with a large volume per atom in our tests, it missed measured formation enthalpies by 0.06 eV per atom and volumes by 1.7% on average. Its competing phases and elements may have used any of our builds. Put on one zero, their energies agreed within 0.13 meV per atom in nine of ten, but about one magnetic run in fifty ended in another state."}}, "run_times": {"relaxation_and_ground_state": ["The learned potential PET-MAD, first guess at the structure, which DFT may not use (24 atoms): 14 s on 4 vCPUs (AMD EPYC).", "r²SCAN+rVV10 single point, 2 runs (24 atoms): 15 s (96 k-points) and 19 s (36 k-points, spin-polarised) on 16 vCPUs (AMD EPYC).", "r²SCAN+rVV10 relaxation (24 atoms, 36 k-points, 6 steps): 25 s on 16 vCPUs (AMD EPYC).", "r²SCAN+rVV10 single point with band energies, 2 runs (24 atoms, 36 k-points): 21 s (bands at 18 k-points) and 26 s (bands at 36 k-points) on 16 vCPUs (AMD EPYC).", "Together these used 29 vCPU-minutes."]}}